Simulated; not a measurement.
{"material": "Si₀.₇₁₈₇₅Ge₀.₂₈₁₂₅/Si₀.₄₆₈₇₅Ge₀.₅₃₁₂₅ on Si(001)", "family": "junctions of silicon, germanium and tin", "design": {"substrate": "Si", "face": "001", "first": "Si0.71875Ge0.28125", "second": "Si0.46875Ge0.53125"}, "junction": "Si₀.₇₁₈₇₅Ge₀.₂₈₁₂₅/Si₀.₄₆₈₇₅Ge₀.₅₃₁₂₅ on Si(001)", "substrate": "Si", "face": "001", "method": "VASP. Each layer is strained to the substrate's lattice and relaxed in r²SCAN+rVV10. Its band edges are HSE06's, plus the shift that spin–orbit coupling gives the valence edge in r²SCAN. A superlattice of the two, relaxed in r²SCAN, lines them up. An alloy's conduction edge is the centre of its lowest unfolded valley. Its valence edge comes from the centre of its cell's three top levels, split again by the standard three-band formula, with its parents' calculated splitting under this strain and the cell's own strength of spin–orbit coupling.", "check_against_measurements": {"summary": "Against 19 measured junctions on (001), the barrier for holes missed by 0.10 eV on average, which passed narrowly. Most were measured by only one laboratory each, 17 have pure silicon as one side, and only three differ in tin, by up to 10%. The four barriers for electrons all join silicon to alloys with at most 35% germanium, so those in germanium-rich or tin alloys are unchecked, as are junctions of germanium with its tin alloys, the (110) face and the gaps.", "properties": {"barrier for holes": {"bar": "met", "least_change_taken_as_resolved": "0.2 eV"}, "barrier for electrons": {"bar": "missed, with only four measured junctions against the six needed, though those were 0.05 eV off on average", "least_change_taken_as_resolved": "0.2 eV"}}}, "limits": "The atoms are at rest and the interfaces abrupt. Each layer is taken as coherent and uniform, whether or not it could be grown so. This method's gaps are mostly too small, by up to about 0.3 eV in cubic III–V compounds, 0.5 in cubic II–VI ones and 0.9 in ZnO, so it can close a narrow gap that is really open. Against the centre of the top levels in cells of 256 atoms, in r²SCAN without spin–orbit coupling, an alloy's valence edge was mostly within 0.04 eV, but up to 0.12 too low in alloys of very unlike anions, whose highest, partly localised level lay up to 0.18 above it. The small cell also mixes the valleys, so the conduction edge can lie 0.3 eV above the cell's lowest level, and is then uncertain by about 0.1.", "definition": "A barrier is the step in energy that a carrier meets in passing from the first layer into the second, as the mean of the superlattice's two interfaces. For electrons it is the second layer's conduction edge less the first's, and for holes the first layer's valence edge less the second's.", "barriers_eV": {"HSE06": {"electrons": 0.1, "holes": -0.237}, "HSE06 with spin–orbit coupling": {"electrons": 0.1, "holes": -0.257}}, "alignment_as_calculated": "of type II, with electrons in the first layer and holes in the second, whose edges lie 0.66 eV apart, though its smaller barrier is near enough to zero for the method's error to change the type", "first_layer": {"material": "Si0.71875Ge0.28125", "cell": "one special quasirandom structure of 32 atoms", "unstrained_a_by_Vegards_law_A": 5.493, "mean_strain_in_plane_percent": -1.11, "strain_along_growth_axis_percent": 0.62, "mean_tensile_stress_in_plane_GPa": -1.8, "mean_bond_lengths_A": {"Ge–Ge": 2.413, "Si–Ge": 2.383, "Si–Si": 2.345}, "band_gap_eV": {"HSE06": 0.957, "HSE06 with spin–orbit coupling": 0.915}, "HSE06_valleys_above_conduction_edge_eV": {"Δ": [0.0, 0.0, 0.14], "X": [0.11, 0.12, 0.22], "L": [0.84, 0.84, 0.83, 0.84], "Γ": [2.12]}, "splitting_of_top_two_valence_bands_from_its_parents_under_this_strain_eV": 0.059, "small_cells_own_highest_level_above_the_valence_edge_eV": -0.001, "structure_before_relaxing": {"cell_A": [[7.682, 0.0, 0.0], [0.0, 7.682, 0.0], [0.0, 0.0, 11.102]], "symbols": ["Si", "Si", "Si", "Si", "Ge", "Si", "Si", "Ge", "Si", "Si", "Si", "Si", "Si", "Ge", "Si", "Si", "Ge", "Si", "Si", "Si", "Ge", "Ge", "Ge", "Si", "Si", "Si", "Ge", "Si", "Si", "Si", "Ge", "Si"], "positions_A": [[0.0, 0.0, 0.694], [1.92, 0.0, 2.082], [1.92, 1.92, 3.469], [0.0, 1.92, 4.857], [0.0, 0.0, 6.245], [1.92, 0.0, 7.633], [1.92, 1.92, 9.02], [0.0, 1.92, 10.408], [0.0, 3.841, 0.694], [1.92, 3.841, 2.082], [1.92, 5.762, 3.469], [0.0, 5.762, 4.857], [0.0, 3.841, 6.245], [1.92, 3.841, 7.633], [1.92, 5.762, 9.02], [0.0, 5.762, 10.408], [3.841, 0.0, 0.694], [5.762, 0.0, 2.082], [5.762, 1.92, 3.469], [3.841, 1.92, 4.857], [3.841, 0.0, 6.245], [5.762, 0.0, 7.633], [5.762, 1.92, 9.02], [3.841, 1.92, 10.408], [3.841, 3.841, 0.694], [5.762, 3.841, 2.082], [5.762, 5.762, 3.469], [3.841, 5.762, 4.857], [3.841, 3.841, 6.245], [5.762, 3.841, 7.633], [5.762, 5.762, 9.02], [3.841, 5.762, 10.408]]}, "structure_after_relaxing": {"cell_A": [[7.682, 0.0, 0.0], [0.0, 7.682, 0.0], [0.0, 0.0, 11.054]], "symbols": ["Si", "Si", "Si", "Si", "Ge", "Si", "Si", "Ge", "Si", "Si", "Si", "Si", "Si", "Ge", "Si", "Si", "Ge", "Si", "Si", "Si", "Ge", "Ge", "Ge", "Si", "Si", "Si", "Ge", "Si", "Si", "Si", "Ge", "Si"], "positions_A": [[0.007, -0.021, 0.724], [1.901, -0.003, 2.109], [1.917, 1.935, 3.444], [0.004, 1.948, 4.805], [0.039, 0.004, 6.192], [1.925, -0.0, 7.642], [1.941, 1.909, 8.986], [0.03, 1.923, 10.395], [0.013, 3.861, 0.721], [1.923, 3.844, 2.078], [1.92, 5.747, 3.449], [0.027, 5.734, 4.826], [-0.011, 3.838, 6.192], [1.921, 3.841, 7.594], [1.917, 5.773, 9.008], [0.024, 5.757, 10.4], [3.834, 0.003, 0.701], [5.781, 0.02, 2.078], [5.765, 1.928, 3.442], [3.837, 1.945, 4.799], [3.803, -0.0, 6.186], [5.758, -0.005, 7.594], [5.74, 1.959, 8.985], [3.813, 1.948, 10.373], [3.826, 3.839, 0.7], [5.758, 3.822, 2.047], [5.761, 5.755, 3.449], [3.814, 5.737, 4.82], [3.853, 3.841, 6.186], [5.762, 3.846, 7.546], [5.765, 5.723, 9.008], [3.817, 5.735, 10.378]]}}, "second_layer": {"material": "Si0.46875Ge0.53125", "cell": "one special quasirandom structure of 32 atoms", "unstrained_a_by_Vegards_law_A": 5.548, "mean_strain_in_plane_percent": -2.09, "strain_along_growth_axis_percent": 1.32, "mean_tensile_stress_in_plane_GPa": -3.4, "mean_bond_lengths_A": {"Ge–Ge": 2.419, "Si–Ge": 2.376, "Si–Si": 2.34}, "band_gap_eV": {"HSE06": 0.82, "HSE06 with spin–orbit coupling": 0.758}, "HSE06_valleys_above_conduction_edge_eV": {"Δ": [0.0, 0.0, 0.29], "X": [0.14, 0.14, 0.39], "L": [0.57, 0.58, 0.58, 0.6], "Γ": [1.77]}, "splitting_of_top_two_valence_bands_from_its_parents_under_this_strain_eV": 0.096, "small_cells_own_highest_level_above_the_valence_edge_eV": 0.003, "structure_before_relaxing": {"cell_A": [[7.682, 0.0, 0.0], [0.0, 7.682, 0.0], [0.0, 0.0, 11.319]], "symbols": ["Ge", "Ge", "Ge", "Ge", "Si", "Si", "Si", "Ge", "Ge", "Si", "Ge", "Ge", "Si", "Ge", "Ge", "Ge", "Ge", "Si", "Si", "Si", "Si", "Ge", "Si", "Si", "Ge", "Ge", "Ge", "Si", "Si", "Si", "Ge", "Si"], "positions_A": [[0.0, 0.0, 0.707], [1.92, 0.0, 2.122], [1.92, 1.92, 3.537], [0.0, 1.92, 4.952], [0.0, 0.0, 6.367], [1.92, 0.0, 7.782], [1.92, 1.92, 9.196], [0.0, 1.92, 10.611], [0.0, 3.841, 0.707], [1.92, 3.841, 2.122], [1.92, 5.762, 3.537], [0.0, 5.762, 4.952], [0.0, 3.841, 6.367], [1.92, 3.841, 7.782], [1.92, 5.762, 9.196], [0.0, 5.762, 10.611], [3.841, 0.0, 0.707], [5.762, 0.0, 2.122], [5.762, 1.92, 3.537], [3.841, 1.92, 4.952], [3.841, 0.0, 6.367], [5.762, 0.0, 7.782], [5.762, 1.92, 9.196], [3.841, 1.92, 10.611], [3.841, 3.841, 0.707], [5.762, 3.841, 2.122], [5.762, 5.762, 3.537], [3.841, 5.762, 4.952], [3.841, 3.841, 6.367], [5.762, 3.841, 7.782], [5.762, 5.762, 9.196], [3.841, 5.762, 10.611]]}, "structure_after_relaxing": {"cell_A": [[7.682, 0.0, 0.0], [0.0, 7.682, 0.0], [0.0, 0.0, 11.242]], "symbols": ["Ge", "Ge", "Ge", "Ge", "Si", "Si", "Si", "Ge", "Ge", "Si", "Ge", "Ge", "Si", "Ge", "Ge", "Ge", "Ge", "Si", "Si", "Si", "Si", "Ge", "Si", "Si", "Ge", "Ge", "Ge", "Si", "Si", "Si", "Ge", "Si"], "positions_A": [[-0.036, 0.014, 0.726], [1.936, 0.003, 2.112], [1.951, 1.95, 3.534], [-0.027, 1.919, 4.937], [0.025, 0.012, 6.356], [1.937, 0.03, 7.703], [1.95, 1.893, 9.112], [-0.0, 1.921, 10.484], [0.026, 3.828, 0.727], [1.938, 3.836, 2.113], [1.951, 5.73, 3.536], [0.0, 5.761, 4.974], [-0.031, 3.828, 6.355], [1.935, 3.811, 7.702], [1.951, 5.792, 9.112], [-0.004, 5.762, 10.536], [3.876, 0.012, 0.667], [5.743, 0.03, 2.135], [5.731, 1.892, 3.535], [3.865, 1.919, 4.938], [3.818, 0.01, 6.303], [5.748, 0.026, 7.708], [5.732, 1.948, 9.112], [3.841, 1.921, 10.487], [3.815, 3.83, 0.667], [5.744, 3.812, 2.135], [5.732, 5.793, 3.536], [3.842, 5.761, 4.97], [3.872, 3.83, 6.303], [5.746, 3.815, 7.708], [5.731, 5.731, 9.112], [3.845, 5.762, 10.534]]}}, "superlattice_before_relaxing": {"cell_A": [[7.682, 0.0, 0.0], [0.0, 7.682, 0.0], [0.0, 0.0, 33.443]], "symbols": ["Si", "Si", "Si", "Si", "Ge", "Si", "Si", "Ge", "Si", "Si", "Si", "Si", "Si", "Ge", "Si", "Si", "Ge", "Si", "Si", "Si", "Ge", "Ge", "Ge", "Si", "Si", "Si", "Ge", "Si", "Si", "Si", "Ge", "Si", "Si", "Si", "Si", "Si", "Si", "Si", "Si", "Si", "Ge", "Si", "Si", "Si", "Si", "Si", "Ge", "Si", "Ge", "Ge", "Ge", "Ge", "Si", "Si", "Si", "Ge", "Ge", "Si", "Ge", "Ge", "Si", "Ge", "Ge", "Ge", "Ge", "Si", "Si", "Si", "Si", "Ge", "Si", "Si", "Ge", "Ge", "Ge", "Si", "Si", "Si", "Ge", "Si", "Ge", "Ge", "Ge", "Ge", "Ge", "Si", "Ge", "Ge", "Ge", "Si", "Si", "Si", "Ge", "Ge", "Ge", "Si"], "positions_A": [[0.007, 7.661, 0.724], [1.901, 7.679, 2.109], [1.917, 1.935, 3.444], [0.004, 1.948, 4.805], [0.039, 0.004, 6.192], [1.925, 7.682, 7.642], [1.941, 1.909, 8.986], [0.03, 1.923, 10.395], [0.013, 3.861, 0.721], [1.923, 3.844, 2.078], [1.92, 5.747, 3.449], [0.027, 5.734, 4.826], [7.671, 3.838, 6.192], [1.921, 3.841, 7.594], [1.917, 5.773, 9.008], [0.024, 5.757, 10.4], [3.834, 0.003, 0.701], [5.781, 0.02, 2.078], [5.765, 1.928, 3.442], [3.837, 1.945, 4.799], [3.803, 7.682, 6.186], [5.758, 7.677, 7.594], [5.74, 1.959, 8.985], [3.813, 1.948, 10.373], [3.826, 3.839, 0.7], [5.758, 3.822, 2.047], [5.761, 5.755, 3.449], [3.814, 5.737, 4.82], [3.853, 3.841, 6.186], [5.762, 3.846, 7.546], [5.765, 5.723, 9.008], [3.817, 5.735, 10.378], [0.007, 7.661, 11.777], [1.901, 7.679, 13.162], [1.917, 1.935, 14.497], [0.004, 1.948, 15.859], [0.013, 3.861, 11.775], [1.923, 3.844, 13.131], [1.92, 5.747, 14.503], [0.027, 5.734, 15.879], [3.834, 0.003, 11.755], [5.781, 0.02, 13.132], [5.765, 1.928, 14.496], [3.837, 1.945, 15.853], [3.826, 3.839, 11.754], [5.758, 3.822, 13.101], [5.761, 5.755, 14.503], [3.814, 5.737, 15.874], [7.646, 0.014, 17.307], [1.936, 0.003, 18.693], [1.951, 1.95, 20.115], [7.655, 1.919, 21.518], [0.025, 0.012, 22.936], [1.937, 0.03, 24.284], [1.95, 1.893, 25.693], [7.682, 1.921, 27.064], [0.026, 3.828, 17.307], [1.938, 3.836, 18.693], [1.951, 5.73, 20.116], [0.0, 5.761, 21.555], [7.651, 3.828, 22.936], [1.935, 3.811, 24.283], [1.951, 5.792, 25.693], [7.678, 5.762, 27.117], [3.876, 0.012, 17.248], [5.743, 0.03, 18.715], [5.731, 1.892, 20.116], [3.865, 1.919, 21.519], [3.818, 0.01, 22.884], [5.748, 0.026, 24.289], [5.732, 1.948, 25.693], [3.841, 1.921, 27.067], [3.815, 3.83, 17.248], [5.744, 3.812, 18.716], [5.732, 5.793, 20.116], [3.842, 5.761, 21.55], [3.872, 3.83, 22.883], [5.746, 3.815, 24.289], [5.731, 5.731, 25.693], [3.845, 5.762, 27.115], [7.646, 0.014, 28.549], [1.936, 0.003, 29.935], [1.951, 1.95, 31.357], [7.655, 1.919, 32.76], [0.026, 3.828, 28.549], [1.938, 3.836, 29.935], [1.951, 5.73, 31.358], [0.0, 5.761, 32.797], [3.876, 0.012, 28.49], [5.743, 0.03, 29.957], [5.731, 1.892, 31.357], [3.865, 1.919, 32.761], [3.815, 3.83, 28.49], [5.744, 3.812, 29.958], [5.732, 5.793, 31.358], [3.842, 5.761, 32.792]]}, "superlattice_after_relaxing": {"cell_A": [[7.682, 0.0, 0.0], [0.0, 7.682, 0.0], [0.0, 0.0, 33.443]], "symbols": ["Si", "Si", "Si", "Si", "Ge", "Si", "Si", "Ge", "Si", "Si", "Si", "Si", "Si", "Ge", "Si", "Si", "Ge", "Si", "Si", "Si", "Ge", "Ge", "Ge", "Si", "Si", "Si", "Ge", "Si", "Si", "Si", "Ge", "Si", "Si", "Si", "Si", "Si", "Si", "Si", "Si", "Si", "Ge", "Si", "Si", "Si", "Si", "Si", "Ge", "Si", "Ge", "Ge", "Ge", "Ge", "Si", "Si", "Si", "Ge", "Ge", "Si", "Ge", "Ge", "Si", "Ge", "Ge", "Ge", "Ge", "Si", "Si", "Si", "Si", "Ge", "Si", "Si", "Ge", "Ge", "Ge", "Si", "Si", "Si", "Ge", "Si", "Ge", "Ge", "Ge", "Ge", "Ge", "Si", "Ge", "Ge", "Ge", "Si", "Si", "Si", "Ge", "Ge", "Ge", "Si"], "positions_A": [[0.007, 7.69, 0.743], [1.903, 7.688, 2.116], [1.92, 1.94, 3.449], [0.007, 1.949, 4.811], [0.043, 0.003, 6.195], [1.925, 7.681, 7.648], [1.942, 1.909, 8.99], [0.032, 1.926, 10.399], [-0.009, 3.831, 0.73], [1.927, 3.834, 2.058], [1.92, 5.741, 3.438], [0.032, 5.733, 4.826], [7.673, 3.839, 6.195], [1.921, 3.842, 7.598], [1.918, 5.773, 9.013], [0.026, 5.755, 10.404], [3.835, 0.007, 0.71], [5.781, 0.024, 2.093], [5.763, 1.927, 3.459], [3.835, 1.946, 4.809], [3.799, 7.68, 6.19], [5.759, 7.676, 7.596], [5.74, 1.961, 8.988], [3.811, 1.951, 10.378], [3.851, 3.833, 0.696], [5.756, 3.817, 2.071], [5.763, 5.756, 3.459], [3.81, 5.736, 4.82], [3.852, 3.843, 6.19], [5.763, 3.847, 7.547], [5.765, 5.721, 9.013], [3.815, 5.733, 10.383], [0.005, 7.66, 11.776], [1.899, 7.677, 13.157], [1.912, 1.917, 14.504], [-0.004, 1.927, 15.861], [0.019, 3.863, 11.783], [1.921, 3.847, 13.156], [1.917, 5.766, 14.524], [0.014, 5.757, 15.891], [3.836, 0.003, 11.756], [5.783, 0.02, 13.133], [5.769, 1.933, 14.488], [3.844, 1.921, 15.838], [3.82, 3.839, 11.763], [5.759, 3.822, 13.096], [5.764, 5.751, 14.499], [3.826, 5.763, 15.877], [7.652, 0.009, 17.275], [1.927, 0.004, 18.691], [1.947, 1.95, 20.113], [7.655, 1.92, 21.518], [0.025, 0.013, 22.934], [1.937, 0.031, 24.278], [1.95, 1.893, 25.688], [7.681, 1.92, 27.059], [0.021, 3.834, 17.285], [1.929, 3.836, 18.69], [1.947, 5.731, 20.114], [0.0, 5.761, 21.556], [7.65, 3.827, 22.935], [1.936, 3.811, 24.279], [1.951, 5.793, 25.688], [7.676, 5.763, 27.112], [3.868, 0.01, 17.255], [5.752, 0.024, 18.701], [5.735, 1.89, 20.107], [3.866, 1.919, 21.511], [3.818, 0.011, 22.877], [5.747, 0.025, 24.284], [5.731, 1.948, 25.687], [3.841, 1.921, 27.062], [3.818, 3.832, 17.258], [5.751, 3.818, 18.717], [5.735, 5.796, 20.116], [3.841, 5.761, 21.545], [3.873, 3.829, 22.877], [5.745, 3.814, 24.284], [5.73, 5.73, 25.687], [3.845, 5.762, 27.11], [7.643, 0.015, 28.547], [1.936, 0.004, 29.928], [1.95, 1.947, 31.354], [7.66, 1.917, 32.765], [0.027, 3.827, 28.542], [1.935, 3.834, 29.933], [1.951, 5.733, 31.351], [-0.001, 5.763, 32.79], [3.877, 0.012, 28.487], [5.741, 0.032, 29.962], [5.733, 1.9, 31.364], [3.861, 1.94, 32.757], [3.813, 3.83, 28.486], [5.746, 3.809, 29.95], [5.731, 5.785, 31.352], [3.843, 5.74, 32.78]]}, "run_times": ["r²SCAN+rVV10 relaxation of a strained layer in VASP, 2 runs (32 atoms): 1,381 to 1,401 s each on 16 vCPUs (AMD EPYC).", "r²SCAN and HSE06 levels of a strained layer in VASP, 2 runs (32 atoms): 746 to 1,440 s each on 16 vCPUs (AMD EPYC).", "r²SCAN levels of a strained layer, without and with spin–orbit coupling, in VASP, 2 runs (32 atoms): 443 to 614 s each on 16 vCPUs (AMD EPYC).", "r²SCAN relaxation of the superlattice in VASP (96 atoms): 655 s on 60 vCPUs (Intel Xeon)."]}